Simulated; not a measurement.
{"formula": "LiTl2SrBr5", "space_group": "Cmc2_1", "property": "Bader charges", "method": {"name": "r²SCAN+rVV10, with Bader's analysis of the density", "program": "our DFT code", "known_error": "In our tests on over 100 crystals, our DFT code's and VASP's mean charges of an element differed by 0.01 e in the median, and by about 0.3 e at most, in perchlorates, where our DFT code's match a calculation with all the electrons."}, "notes": ["Sites are numbered by element in the order of the structure's list, and are given only where an element's atoms differ by 0.05 e or more.", "A Bader charge is not an oxidation state: in a salt it's usually smaller, and in an alloy it also counts how the atoms share the space.", "Our own script averages the atoms' charges, and gives any maximum of the density on a bond between two like atoms of a non-metal or metalloid to those atoms.", "The values leave out spin–orbit coupling.", "The remaining notes are on the crystal's structure and ground state.", "Without spin–orbit coupling, the gap in r²SCAN+rVV10 of a halide of Tl or Pb is typically about 10% too narrow.", "With spin–orbit coupling a gap in r²SCAN+rVV10 is usually too narrow, so it needn't be nearer the real one than the gap without."], "values": {"mean_charges_e": {"Li": 0.9, "Tl": 0.69, "Sr": 1.58, "Br": -0.77}, "charges_of_unlike_sites_e": {"Br1": -0.73, "Br2": -0.72, "Br3": -0.81, "Br4": -0.77, "Br5": -0.84}, "mean_basin_volumes_Å3": {"Li": 3.9, "Tl": 31.3, "Sr": 19.3, "Br": 39.5}}, "structure": {"cell": {"a": 4.495, "b": 18.766, "c": 13.443}, "sites": [["Li", "4a", 0, 0.0448, 0], ["Tl", "4a", 0, 0.3764, 0.0995], ["Tl", "4a", 0, 0.3974, 0.7453], ["Sr", "4a", 0, 0.2992, 0.4041], ["Br", "4a", 0, 0.0095, 0.6661], ["Br", "4a", 0, 0.1398, 0.4198], ["Br", "4a", 0, 0.1827, 0.0557], ["Br", "4a", 0, 0.2113, 0.7539], ["Br", "4a", 0, 0.4619, 0.4124]], "relaxed_in": "r²SCAN+rVV10", "starting_structure": "a calculated one from the Alexandria database"}, "ground_state": {"method": "r²SCAN+rVV10", "program": "our DFT code", "energy_above_hull_meV_per_atom": 25, "magnetic_order": "none"}, "run_times": {"this_property": ["Our DFT code, r²SCAN+rVV10 single point with Bader charges (18 atoms, 80 k-points): 23 s on 16 vCPUs (Intel Xeon)."]}}